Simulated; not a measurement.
{"property": "adsorption energy", "adsorbate": "SeEt2", "adsorbate_name": "diethylselenium", "adsorbate_formula": "C4H10Se", "surface": "bare Cu(111)", "series": ["Adsorption of the compounds MEt2 on bare Cu(111), changing the central atom M", "Adsorption of SeEt2 on the metals, nitrides and oxides that meet in selective deposition, changing the surface"], "definition": "The energy of the slab with one adsorbate, less those of the relaxed clean slab and the free adsorbate, so that a negative one means binding. It has no zero-point, thermal or spin–orbit term.", "method": "Plane-wave PAW DFT, with a dipole correction and Gaussian smearing of 0.2 eV, extrapolated to none. r²SCAN+rVV10 relaxed the slabs at a cutoff of 570 eV with a shifted 2×2 mesh, and their energies are single points with a shifted 4×4 mesh. rev-vdW-DF2 and vdW-DF2 each relaxed the lowest structure and its references again, with no search of its own (so a looser form may be lower in it) and with the slab scaled to its own lattice, at 510 eV (570 for vdW-DF2). The free adsorbate is in a box, at Γ with 0.01 eV of smearing, relaxed from a conformer that the learned potential OrbMol chose. The DFT code's cutoffs are the middle of a smooth edge, and its single points have its search for lower electronic states. The slab's runs have no spin.", "slab": "The slab was cut from the bulk crystal, with 4 atomic layers. The lowest 2 are held at the bulk's places. Its cell has 64 Cu, and one adsorbate on one side, which is 1.14 per nm².", "search": "The learned potential PET-MAD with D3 and another learned potential proposed poses from 240 starts and 48 further moves. DFT took a few steps in 10 trials, and went on to relax 4. The search was for the whole molecule, and didn't look for its reactions, whose products may lie much lower. Starts were put in contact, so a barrier may lie between the gas and a structure here.", "known_errors": "Against 16 measured energies of NH₃ and small organic molecules on Cu, Ag, Au and Pt, r²SCAN+rVV10 failed our check. It missed them by 0.22 eV on average (31% of their mean), always binding too strongly, and changes between like cases by 0.22 eV (42%). The other methods' errors in the energies were 11% in rev-vdW-DF2, 34% in vdW-DF2 and 55% in RPBE (4 cases). None of those adsorbates had Se. Against the RPA on its own structures, on Cu, Ru, Mo and TiN, r²SCAN+rVV10 bound molecules more strongly by 0.42 eV on average (44%, in 38 cases), and atoms and radicals by 0.45 eV (12%, in 17). rev-vdW-DF2 did so by 21% and 13%. In 70 random cases, two searches that were at least as thorough as this one differed by over 0.05 eV in five (by up to 1.2 eV, or about 50%), and in a sixth only one of them found a minimum with the molecule whole. So a lower structure is missed in a few per cent or more. In 25 cases, 1.3 to 2 times the area moved the energy by 0.02 eV on average (1%), and 0.19 at most. On ten metallic faces two more held layers moved CO's and O's energies by 0.06 eV on average (2%), and by 0.13 at most.", "adsorption_energy_eV": {"r²SCAN+rVV10": -1.28, "rev-vdW-DF2": -1.06, "vdW-DF2": -0.75}, "agreement": "The 3 functionals agree on the sign. They span 0.53 eV, or 41% of r²SCAN+rVV10's value.", "log10_of_the_desorption_rate_per_s": {"about": "Only an estimate, which takes the binding energy for the barrier. Its prefactor of 1e16 per second is assumed, and could be off by two or three powers of ten. Each 0.1 eV of error in the energy is about another, and r²SCAN+rVV10 mostly binds too strongly, so the true rate is probably higher, and may lie outside the range. A reaction may come first.", "150 °C": {"r²SCAN+rVV10": 1, "range_over_the_functionals": [1, 7]}, "300 °C": {"r²SCAN+rVV10": 5, "range_over_the_functionals": [5, 9]}}, "in_r²SCAN+rVV10": {"geometry": {"about": "A bond here is a distance within 0.4 Å of the sum of two covalent radii, or 0.3 Å with H.", "binding": "Its Se is bonded to 1 Cu of the surface.", "bonds_to_the_surface": {"adsorbate Se (which had bonds to 2 C) to surface Cu": {"ang": [2.44], "bond_index_ICOBI": [0.25]}}, "height_of_its_lowest_Se_over_the_outermost_Cu_ang": 2.58, "its_most_changed_bonds_free_and_adsorbed_ang": {"Se–C": [[1.961, 1.983], [1.961, 1.983]]}, "angles_free_and_adsorbed_deg": {"at its bonded Se": [[98.7], [95.9]]}, "largest_move_in_the_slab_but_for_H_ang": {"Cu": 0.15}, "shortest_distance_to_its_periodic_images_ang": 2.96}, "parts_of_the_energy_eV": {"straining_the_slab": 0.06, "straining_the_adsorbate": 0.07, "between_its_periodic_images_without_the_slab": -0.02, "joining_the_two_in_those_shapes": -1.39}, "rVV10's_term_within_the_whole_eV": -0.51, "bader_charges_e": {"net_on_the_adsorbate's_atoms": 0.11, "at_its_closest_bonds_before_and_after": {"adsorbate Se (which had bonds to 2 C)": [0.12, 0.16], "surface Cu": [-0.03, 0.06]}}, "dipole_of_the_free_adsorbate_debye": 1.65, "work_function_clean_and_covered_eV": [4.93, 3.61], "d_band_centre_of_the_clean_site_from_the_fermi_level_eV": {"Cu": -2.61}, "structure": {"about": "In Å, from the slab's nearest atom, with z along the outward normal.", "cell_ang": [[10.07, 0.0, 0.0], [-5.035, 8.721, 0.0], [0.0, 0.0, 27.0]], "adsorbate": ["Se 0.02 0.18 2.43", "C 2.77 -0.32 3.20", "C 1.44 -1.04 3.10", "H 3.09 0.06 2.22", "H 2.73 0.51 3.89", "H 3.54 -1.02 3.53", "H 1.08 -1.36 4.08", "H 1.48 -1.90 2.43", "C -2.76 -0.05 3.20", "C -1.50 -0.89 3.12", "H -3.59 -0.66 3.54", "H -2.63 0.80 3.87", "H -3.04 0.34 2.21", "H -1.62 -1.75 2.46", "H -1.18 -1.22 4.10"], "nearest_atoms_of_the_slab": ["Cu 0.00 0.00 0.00", "Cu 2.54 0.01 -0.17", "Cu -2.54 0.01 -0.17", "Cu 1.27 -2.19 -0.17", "Cu -1.27 -2.19 -0.17", "Cu 5.04 0.01 -0.16", "Cu -3.78 2.19 -0.16", "Cu 3.78 2.19 -0.15", "Cu 3.78 -2.18 -0.15", "Cu -3.78 -2.18 -0.15", "Cu -1.27 2.21 -0.16", "Cu 1.27 2.21 -0.16", "Cu 2.52 -4.35 -0.14", "Cu -2.52 -4.35 -0.14", "Cu 0.00 -4.35 -0.14"]}}, "as_the_other_functionals_relaxed_it": {"rev-vdW-DF2": {"lattice_longer_by_percent": 1.3, "bond_from_its_Se_to_Cu_ang": 2.48}, "vdW-DF2": {"lattice_longer_by_percent": 5.4, "bond_from_its_Se_to_Cu_ang": 2.68}}, "orbital_levels_from_the_vacuum_eV": {"about": "An empty level within 1.2 eV of the vacuum is left out.", "r²SCAN+rVV10": {"free_adsorbate": {"highest_filled": -5.04}}}, "runs_below": "They are those on the slab with its adsorbate, and any that ran out of memory. The references' had like inputs, and are left out with their warnings. The first steps were stopped after six on purpose, which the DFT code can call a failure.", "run_times": ["relaxations with a learned potential, and not DFT (79 atoms): 32 s on one shared H100.", "search for poses with the learned potential PET-MAD-S 1.6.0 and D3 (79 atoms): 1,226 s on 16 vCPUs (AMD EPYC).", "r²SCAN+rVV10 first steps from several poses in the DFT code, 3 runs (79 atoms): 659 to 1,226 s each on 8 vCPUs (AMD EPYC).", "r²SCAN+rVV10 relaxation, 3 runs (79 atoms): 93 to 134 s each on 8 vCPUs (AMD EPYC, Intel Xeon).", "r²SCAN+rVV10 single point, 4 runs (79 atoms): 296 to 848 s each on 16 vCPUs (AMD EPYC).", "rev-vdW-DF2 relaxation (79 atoms): 728 s on 8 vCPUs (AMD EPYC).", "rev-vdW-DF2 single point (79 atoms): 87 s on 16 vCPUs (AMD EPYC).", "vdW-DF2 relaxation (79 atoms): 679 s on 8 vCPUs (AMD EPYC).", "vdW-DF2 single point (79 atoms): 161 s on 16 vCPUs (AMD EPYC)."]}